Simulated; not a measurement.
{"formula": "LiSi2N3", "space_group": "Cmc2_1", "property": "point defect", "of": {"defect": "Li vacancy"}, "method": {"name": "r²SCAN supercell at one k-point, searched from several starting structures in PBEsol, corrected for its size, and set against HSE06's band edges", "program": "VASP 6.6.1, with our DFT code for the band edges and the permittivity, and pydefect 0.10.1 for the correction", "known_error": "This sort of defect wasn't checked systematically, but donors' levels deeper than 0.1 eV were 0.4 eV from measured ones on average, and anion vacancies' 0.6 eV, and localised holes were up to 0.8 eV too deep; formation energies were 0.5 eV off for Schottky and Frenkel pairs, nearly all in halides, and a like calculation of neutral oxygen vacancies was 0.8 eV off."}, "notes": ["Charges from +1 to −1 were calculated, in a supercell of 96 atoms whose images lie 10.6 Å apart. There, at one mean-value k-point, away from Γ, VASP relaxed six defect structures with PBEsol, and then, with r²SCAN, the best at each charge that the defect held. A relaxation stops, often at its first step in the second functional, once it is predicted to gain under 4 meV more in the first or 8 meV in the second, and that gain is counted. One that runs out of steps may have up to 50 meV left. The size correction (after Kumagai and Oba) uses a static permittivity of 7.7 to 9.5 by axis.", "The remaining notes are on the crystal's structure and ground state.", "The gap in r²SCAN is typically 20 to 30% too narrow, by our tests."], "caution": "Some of these results are doubtful; see the notes after them.", "values": {"host_band_gap_eV": 6.51, "stable_charges": [0, -1], "further_charges_may_be_stable": true, "transition_levels": [{"charges": "0/-1", "above_valence_band_eV": 1.32, "below_conduction_band_eV": 5.19, "kind": "hole localised at the defect"}], "formation_energy_with_fermi_level_at_valence_band_top_eV": {"0": 2.42, "-1": 3.74}, "formation_energy_with_fermi_level_in_mid_gap_eV": 0.49, "growth_for_these_energies": {"favours_the_defect": "most", "chemical_potentials_from_elements_at_0_K_eV": {"Li": -1.6}, "in_equilibrium_with": ["N₂ gas at 1000 K and 1 bar", "solid Si₃N₄ from the Materials Project"]}, "opposite_growth": {"chemical_potentials_from_elements_at_0_K_eV": {"Li": -0.29}, "in_equilibrium_with": ["solid Li₂SiN₂ from our own calculations", "solid Li₅Si₂ (structure by analogy)"], "adds_to_formation_energy_eV": 1.31}, "unpaired_electrons": {"0": 1, "-1": 0}, "capture_of_a_carrier": {"charge_before": 0, "captures": "electron", "zero_phonon_line_eV": 5.19, "relaxation_energy_eV": 0.89, "mean_phonon_energy_meV": 92, "huang_rhys_factor": 9.7, "classical_barrier_to_nonradiative_capture_eV": 5.17, "emission_peak_if_radiative_eV": 4.29, "emission_width_at_300_K_eV": 0.7}}, "structure": {"cell": {"a": 9.206, "b": 5.286, "c": 4.778}, "sites": [["Li", "4a", 0, 0.159, 0], ["Si", "8b", 0.1658, 0.3366, 0.4875], ["N", "4a", 0, 0.2255, 0.5666], ["N", "8b", 0.1981, 0.3606, 0.126]], "relaxed_in": "r²SCAN", "starting_structure": "a calculated one from the Materials Project"}, "ground_state": {"method": "r²SCAN", "program": "our DFT code", "energy_above_hull_meV_per_atom": 0, "magnetic_order": "none"}, "notes_on_the_results": {"notes": ["Aligned by the mean electrostatic potential, HSE06's valence-band top lies 0.67 eV below r²SCAN's, and its conduction-band bottom 0.09 eV above r²SCAN's, whose gap is 5.75 eV with the supercell's settings. Unless it is said below, a deep level stays put while those edges move, so its depth changes by that edge's shift.", "At the level (0/−1) the hole is localised on a single N (one with 1 Li and 2 Si neighbours). Its energy is taken from the orbital that it empties, in the distorted cell with that orbital filled, since r²SCAN would spread it out, and moves with the valence-band top from r²SCAN to HSE06. It isn't known whether the defect can turn positive, since no starting structure put a second hole into the first one's distortion.", "At a charge of −1, its 4 nearest N (at first 2.06 to 2.20 Å away) move about 0.1 Å outwards. At a charge of 0 the defect has the localised hole. 72% of its orbital is on one N. The N's 2 bonds to Si, of 1.65 Å, lengthen by 0.07 Å, and its bond to Li, of 2.02 Å, lengthens by 0.12 Å.", "At a charge of 0 the defect can capture an electron from the conduction-band bottom, which frees 5.19 eV. The atoms then move, by 1.1 amu^½ Å in mass-weighted distance, and give 0.89 eV to phonons, so the emission peaks at 4.29 eV. Of that relaxation, 0.26 eV is the correction for the cell's size, mostly for the ions' polarisation beyond it. The motion and its forces are only those within the cell. By the forces that set off that motion, the phonons' mean energy is 92 meV, and so the Huang–Rhys factor is 9.7. That makes the band 0.68 eV wide at half its height in the cold, and 0.70 eV at 300 K. The two states' parabolas cross 5.2 eV up, which is the classical barrier to capture without light. Any error in HSE06's gap passes into these energies. Stiff modes rule the phonons' mean energy, so the Huang–Rhys factor is a lower bound. The electron is taken from its band's edge, though by this method it first traps itself in this crystal, by 0.60 eV, which would lower the zero-phonon line by as much. In our tests in GaN, this method's emission peaks were 0.15 to 0.9 eV too low.", "With the Fermi level at the conduction-band bottom, Si on Li's site and a distant vacancy of Si together cost 2.2 eV less, so there this vacancy may turn into such a pair. By this method a hole also traps itself in the perfect crystal, by 0.36 eV, so no more than the rest of its depth binds it to the defect.", "N₂ is taken as no richer than at 1000 K and 1 bar, and all else is at 0 K. With the Fermi level less than 2.77 eV below the conduction-band bottom its energy is below zero, so it would form until it had pushed the Fermi level back.", "HSE06 often makes so wide a gap too narrow, by a few tenths of an eV or, in the widest, by over 2 eV, so levels may lie further from one edge or both than is given, and one just inside the true gap may be missed. The edges' error also passes into the formation energies of charged states, and of those with a shallow or localised carrier."]}, "run_times": {"this_property": ["Our DFT code, r²SCAN single point (12 atoms, 96 k-points): 4 s on 4 vCPUs (Intel Xeon 6975P-C).", "Our DFT code, HSE06 single point with band energies (12 atoms, 48 k-points, bands at 6 k-points): 32 s on 16 vCPUs (AMD EPYC).", "Our DFT code, r²SCAN single point with band energies (12 atoms, 216 k-points, bands at 4 k-points): 13 s on 4 vCPUs (Intel Xeon).", "Our DFT code, r²SCAN DFPT Γ-point phonons, permittivity and Born charges with their ground state (12 atoms, 96 k-points, further k-points of its own for the field's response): 46 s on 4 vCPUs (Intel Xeon 6975P-C).", "pydefect, finite-size charge corrections, 11 runs: 2 to 3 s each on 4 vCPUs, summing to 25 s.", "Its runs, timed or not, include those on the perfect crystal, and any on an element, but not those behind its hull of competing phases."]}}